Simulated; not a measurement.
{"formula": "VCrIrAl", "space_group": "F-43m", "property": "Bader charges", "method": {"name": "r²SCAN, with Bader's analysis of the density", "program": "our DFT code", "known_error": "In our tests on over 100 crystals, our DFT code's and VASP's mean charges of an element differed by 0.01 e in the median, and by about 0.3 e at most, in perchlorates, where our DFT code's match a calculation with all the electrons."}, "notes": ["A Bader charge is not an oxidation state: in a salt it's usually smaller, and in an alloy it also counts how the atoms share the space.", "Our own script averages the atoms' charges, and gives any maximum of the density on a bond between two like atoms of a non-metal or metalloid to those atoms.", "Electrons between the atoms, as in an electride, count as an atom's unless the density has a maximum there.", "The values leave out spin–orbit coupling.", "The remaining notes are on the crystal's structure and ground state.", "r²SCAN puts the magnetic metals Cr, Fe and Co too low in energy beside many of their compounds, so one that has been made can seem unstable, most of all where that element is among its competing phases.", "r²SCAN can give a metal moments that are too large, or that the real one lacks, and can choose the wrong order."], "values": {"mean_charges_e": {"V": 1.04, "Cr": 0.18, "Ir": -3.13, "Al": 1.92}, "mean_basin_volumes_Å3": {"V": 9.7, "Cr": 12.4, "Ir": 25.9, "Al": 5.6}}, "structure": {"cell": {"a": 5.981}, "sites": [["V", "4a", 0, 0, 0], ["Cr", "4c", 0.25, 0.25, 0.25], ["Ir", "4d", 0.75, 0.75, 0.75], ["Al", "4b", 0.5, 0.5, 0.5]], "relaxed_in": "r²SCAN", "starting_structure": "a calculated one from the Open Quantum Materials Database"}, "ground_state": {"method": "r²SCAN", "program": "our DFT code", "energy_above_hull_meV_per_atom": 48, "magnetic_order": "ferrimagnetic"}, "run_times": {"this_property": ["Our DFT code, r²SCAN single point with Bader charges (4 atoms, 16×16×16 k-mesh, spin-polarised): 53 s on 4 vCPUs (AMD EPYC)."]}}